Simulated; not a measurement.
{"formula": "Rb2BiPuTe4", "space_group": "P2/m", "property": "Bader charges", "method": {"name": "r²SCAN+rVV10, with Bader's analysis of the density", "program": "our DFT code", "known_error": "In our tests on over 100 crystals, our DFT code's and VASP's mean charges of an element differed by 0.01 e in the median, and by about 0.3 e at most, in perchlorates, where our DFT code's match a calculation with all the electrons."}, "notes": ["Sites are numbered by element in the order of the structure's list, and are given only where an element's atoms differ by 0.05 e or more.", "A Bader charge is not an oxidation state: in a salt it's usually smaller, and in an alloy it also counts how the atoms share the space.", "Our own script averages the atoms' charges, and gives any maximum of the density on a bond between two like atoms of a non-metal or metalloid to those atoms.", "The values leave out spin–orbit coupling.", "The remaining notes are on the crystal's structure and ground state.", "A partly filled 5f shell has several states in r²SCAN, and a calculation can end in one that is up to 0.1 eV per atom above the lowest, with another gap and another ranking of the magnetic orders.", "With moments on an open 5f shell, the gap in r²SCAN+rVV10 was typically one to two thirds of HSE06's in our tests, both without spin–orbit coupling, which may narrow them.", "r²SCAN+rVV10 can choose the wrong magnetic order, or give one to a crystal that really has none."], "caution": "The crystal's structure or ground state is in some doubt; see the notes after the results.", "values": {"mean_charges_e": {"Rb": 0.78, "Bi": 0.91, "Pu": 1.63, "Te": -1.02}, "charges_of_unlike_sites_e": {"Te1": -0.95, "Te2": -1.09}, "mean_basin_volumes_Å3": {"Rb": 30.1, "Bi": 27.0, "Pu": 23.7, "Te": 49.3}}, "structure": {"cell": {"a": 7.947, "b": 4.614, "c": 8.813, "beta": 107.62}, "sites": [["Rb", "1a", 0, 0, 0], ["Rb", "1e", 0.5, 0.5, 0], ["Bi", "1f", 0, 0.5, 0.5], ["Pu", "1g", 0.5, 0, 0.5], ["Te", "2m", 0.2353, 0, 0.7046], ["Te", "2n", 0.2662, 0.5, 0.2956]], "relaxed_in": "r²SCAN+rVV10", "starting_structure": "a calculated one from the Alexandria database"}, "ground_state": {"method": "r²SCAN+rVV10", "program": "our DFT code", "energy_above_hull_meV_per_atom": 2, "magnetic_order": "antiferromagnetic"}, "notes_on_the_results": {"notes": ["The remaining notes are on the crystal's structure and ground state.", "The ground state's moments on plutonium are the spins alone, without the orbital moments that spin–orbit coupling brings. The real moments on plutonium, and their order, may be quite different, or they may vanish."]}, "run_times": {"this_property": ["Our DFT code, r²SCAN+rVV10 single point with Bader charges (16 atoms, 64 k-points, spin-polarised): 2.1 min on 16 vCPUs (Intel Xeon)."]}}